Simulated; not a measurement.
{"layers_of": "acac", "formula": "C5H7O2", "series": "Only the coverage changes.", "abbreviations": {"acac": "acetylacetonate, C5H7O2"}, "face": "δ-Ni₂Si(100)", "about": "Part of a network of reactions for the thermal atomic layer deposition of Ni2Si on itself. The slab was cut from the crystal at rev-vdW-DF2's lattice (a = 5.016, b = 3.715, c = 7.040 Å), and is 6.9 Å thick, with its lowest 44% of atoms held and Ni outermost. In rev-vdW-DF2 it had the lowest surface energy, by only 1 to 3%, of 57 endings of 9 low-index faces that aren't polar, each in its smallest cell, at chemical potentials midway between those of the film's equilibria with its two neighbouring solids. In rev-vdW-DF2's tests of this slab with Cl, CO and an adatom, a finer k-mesh than the energies' moved an energy of adsorption by up to 0.007 eV (0.5%), a wider cell (where the site was the same) by 0.009 eV (0.7%), and more held layers by 0.07 eV (5.0%), where the percentages are of those energies' mean size. The film is taken to be this form of the crystal, though it may grow in another, or be amorphous.", "method": "Plane-wave PAW DFT in our DFT code. rev-vdW-DF2 made the structures and vibrations, from starts that learned potentials proposed, and r²SCAN+rVV10, optB88-vdW and RPBE are single points on those structures. optB88-vdW is close kin to rev-vdW-DF2, so their agreement shows little. RPBE has no dispersion, so it binds large fragments too weakly, to the slab and to each other. A star marks what is adsorbed. Energies are electronic, with no zero-point energy unless they say so. PET-MAD ran with D3 dispersion. The slab is Ni48Si24, with its lowest 32 atoms held, in a cell of 1.05 nm² by 27.5 Å, with a dipole correction. Its k-mesh is 2×2 shifted for structures and 3×3 for energies, which are extrapolated from a Gaussian smearing of 0.2 eV. Each energy had a search for lower electronic states. rev-vdW-DF2's also tested for a magnet, and the other methods have spin only where it found one. Each layer is the lowest that was found with every copy whole and touching the slab, and with no atom of the slab over about 1.8 Å from its site. It has to repeat with the cell, so an order that doesn't fit is missed. Copies may not come within bonding distance, of about 1.25 single bonds, except by metal, Si or B atoms, or as bare P. Nothing here tests a layer against breaking up, or against a compound of the film. The cell holds only a few copies, and some counts can't pack evenly in it. So where the binding jumps, and by how much, depends on the cell as well as on the ligand. ", "known_errors": ["Against 9 binding energies of H, O and small molecules on Ru, Rh and Ir, derived from measurements, the mean absolute error was 0.33 eV (29% of the mean size) in rev-vdW-DF2, 0.49 (43%) in r²SCAN+rVV10, 0.33 (29%) in optB88-vdW and 0.29 (25%) in RPBE. In rev-vdW-DF2, all of them were too strong. RPBE's error is mostly that of NH₃ and two alkanes, which it binds too weakly or not at all. In rev-vdW-DF2, 7 differences between them of over 0.2 eV (0.61 on average) were 25% off, and 100% had the right sign. So rev-vdW-DF2 missed our pass mark (0.2 eV and 25%, with differences under 50% off and 85% right in sign). Trends between faces are barely tested. No measured case had a halogen, a precursor or a large ligand, or was on Mo or a compound.", "Against the 7 densest layers seen in vacuum on Ru and Rh, the mean absolute error was 0.10 of a layer (17% of the mean size) in rev-vdW-DF2, 0.14 (23%) in r²SCAN+rVV10, 0.10 (17%) in optB88-vdW and 0.08 (14%) in RPBE. Ours end where one more molecule binds by under 30 kT, partly at assumed temperatures, and Cl's and Br's were 56% and 31% too dense in rev-vdW-DF2, though slow sticking may limit the measured ones. Against 2 measured falls of binding with coverage on Ru, the mean absolute error was 0.18 eV (41% of the mean size) in rev-vdW-DF2, 0.15 (34%) in r²SCAN+rVV10, 0.18 (40%) in optB88-vdW and 0.07 (16%) in RPBE. So rev-vdW-DF2 met our pass mark (20% in the layers, and 0.2 eV and 50% in the falls). No measured case was of a large ligand, or on Mo or a compound.", "For 42 random fragments and faces, a search twice as long from another seed differed by 0.010 eV a copy on average over 216 counts (4% of their mean change with coverage), and 0.24 at worst, where no atom of the slab had moved by over 0.8 Å. Where one had, it was 0.037 eV a copy on average over 69 counts (11% of their mean change with coverage), and 0.23 at worst.", "In 54 random cases with no spin in the narrower cells, VASP's r²SCAN+rVV10 gave the changes in a copy's mean energy with coverage within 0.011 eV of this program's on average (2.4% of their mean size), and 0.05 eV at worst."], "search": "At each count the learned potential PET-MAD began 48 to 96 relaxations, of ordered and random arrangements and of changes to the lowest. Another learned potential also ranked the lowest, with short anneals. DFT relaxed up to 5 of each count, and a lower one may exist.", "reaction": "5 CH4(g) + 2 H2O(g) → acac* + 8.5 H2(g)", "how_to_read": "A further copy's energy is the mean for those added since the row before. Structures have z from the clean slab's highest atom, and leave out H. Distances between copies leave out H.", "clean_face_in_rev-vdW-DF2": {"sides_Å": [[10.24, 0.0], [-0.55, 10.22]], "repeats_of_its_smallest_cell": 4, "work_function_eV": 4.95, "highest_atoms_Å": "Ni 7.19 0.84 -2.36; Ni 4.50 3.40 -2.36; Ni 9.34 8.51 -2.36; Ni 1.80 5.95 -2.36; Ni 5.19 6.83 -1.86; Ni 2.49 9.38 -1.86; Ni 7.89 4.27 -1.86; Ni 0.35 1.72 -1.85; Ni 6.86 8.59 -1.33; Ni 4.71 0.92 -1.33; Ni 9.55 6.03 -1.33; Ni 2.01 3.48 -1.33; Si 8.38 10.20 -0.63; Si 6.24 2.53 -0.63; Si 0.85 7.64 -0.63; Si 3.54 5.09 -0.63; Si 4.67 8.98 -0.65; Si 2.52 1.31 -0.65; Si 7.36 6.42 -0.64; Si -0.17 3.87 -0.65; Ni 3.08 7.30 -0.69; Ni 0.39 9.86 -0.69; Ni 5.78 4.75 -0.69; Ni 8.47 2.20 -0.69; Ni 6.74 0.36 0.00; Ni 4.04 2.91 0.00; Ni 8.88 8.02 0.00; Ni 1.34 5.47 0.00"}, "layers": [{"copies": 1, "per_nm²": 1.0, "each_further_copy_eV": {"rev-vdW-DF2": 4.08, "r²SCAN+rVV10": 4.49, "optB88-vdW": 3.93, "RPBE": 6.3, "range": "2.37 eV, 50% of their mean size (0.56 eV without RPBE)", "signs": "agree"}, "in_rev-vdW-DF2": {"copies_by_their_bonds": {"C to 1 Ni (×2); O to 1 Ni; O to 1 Si": 1}, "bonds_to_the_slab_Å": {"C–Ni": "2.06 to 2.07", "O–Ni": "1.95", "O–Si": "1.74"}, "mean_bader_charge_e": -1.05, "work_function_eV": 4.38, "largest_move_of_a_slab_atom_Å": 0.27, "structure_Å": "C 8.49 10.86 2.68; C 7.82 9.63 2.13; O 6.60 9.69 1.78; C 8.61 8.42 2.10; C 8.28 7.08 1.73; C 9.01 5.95 2.40; O 7.05 6.71 1.21"}}, {"copies": 2, "per_nm²": 1.9, "each_further_copy_eV": {"rev-vdW-DF2": 3.89, "r²SCAN+rVV10": 4.31, "optB88-vdW": 3.7, "RPBE": 6.27, "range": "2.57 eV, 57% of their mean size (0.61 eV without RPBE)", "signs": "agree"}, "mean_of_all_copies_eV": {"rev-vdW-DF2": 3.98, "r²SCAN+rVV10": 4.4, "optB88-vdW": 3.82, "RPBE": 6.28}, "in_rev-vdW-DF2": {"copies_by_their_bonds": {"C to 1 Ni (×2); O to 1 Ni; O to 1 Si": 2}, "bonds_to_the_slab_Å": {"C–Ni": "2.06 to 2.08", "O–Ni": "1.96", "O–Si": "1.75"}, "to_the_nearest_other_copy_Å": "3.35", "mean_bader_charge_e": -1.06, "work_function_eV": 4.06, "largest_move_of_a_slab_atom_Å": 0.29, "structure_Å": "C 8.52 10.92 2.63; C 7.81 9.68 2.11; O 6.58 9.75 1.81; C 8.59 8.46 2.09; C 8.25 7.13 1.74; C 8.97 5.99 2.42; O 7.00 6.75 1.25; C 3.69 5.80 2.63; C 2.98 4.57 2.11; O 1.75 4.65 1.81; C 3.75 3.35 2.09; C 3.40 2.01 1.74; C 4.12 0.87 2.41; O 2.15 1.64 1.25"}}, {"copies": 3, "per_nm²": 2.9, "each_further_copy_eV": {"rev-vdW-DF2": 4.88, "r²SCAN+rVV10": 5.43, "optB88-vdW": 4.38, "RPBE": 6.75, "range": "2.37 eV, 44% of their mean size (1.05 eV without RPBE)", "signs": "agree"}, "mean_of_all_copies_eV": {"rev-vdW-DF2": 4.28, "r²SCAN+rVV10": 4.74, "optB88-vdW": 4.0, "RPBE": 6.44}, "in_rev-vdW-DF2": {"copies_by_their_bonds": {"O to 1 Ni; O to 1 Si": 2, "O to 1 Ni (×2)": 1}, "bonds_to_the_slab_Å": {"O–Ni": "1.88 to 1.93", "O–Si": "1.80 to 1.81"}, "to_the_nearest_other_copy_Å": "3.09 to 3.13", "mean_bader_charge_e": -0.77, "work_function_eV": 3.46, "largest_move_of_a_slab_atom_Å": 0.2, "structure_Å": "C 3.73 3.89 4.04; C 3.43 2.92 2.92; O 4.24 2.92 1.95; C 2.25 2.13 3.05; C 1.68 1.16 2.25; C 0.41 0.49 2.67; O 2.16 0.72 1.09; C 5.73 11.49 4.06; C 5.36 10.64 2.87; O 6.18 10.68 1.91; C 4.17 9.85 2.96; C 3.67 8.84 2.17; C 2.48 8.06 2.61; O 4.19 8.40 1.03; C 9.54 3.64 2.48; C 9.64 5.14 2.42; O 10.64 5.70 1.84; C 8.59 5.86 3.02; C 8.25 7.20 2.77; C 7.03 7.78 3.44; O 8.86 7.98 1.96"}}, {"copies": 4, "per_nm²": 3.8, "each_further_copy_eV": {"rev-vdW-DF2": 5.34, "r²SCAN+rVV10": 5.58, "optB88-vdW": 5.03, "RPBE": 8.06, "range": "3.03 eV, 50% of their mean size (0.55 eV without RPBE)", "signs": "agree"}, "mean_of_all_copies_eV": {"rev-vdW-DF2": 4.55, "r²SCAN+rVV10": 4.95, "optB88-vdW": 4.26, "RPBE": 6.84}, "in_rev-vdW-DF2": {"copies_by_their_bonds": {"O to 1 Ni; O to 2 Ni": 4}, "bonds_to_the_slab_Å": {"O–Ni": "1.96 to 2.04"}, "to_the_nearest_other_copy_Å": "3.32", "mean_bader_charge_e": -0.69, "work_function_eV": 3.09, "largest_move_of_a_slab_atom_Å": 0.56, "structure_Å": "C 8.59 6.85 4.39; C 8.90 7.70 3.18; O 8.73 7.12 2.05; C 9.33 9.03 3.39; C 9.77 9.89 2.39; C 10.26 11.27 2.66; O 9.81 9.51 1.16; C 1.01 4.36 4.43; C 1.31 5.18 3.19; O 1.14 4.58 2.07; C 1.75 6.51 3.38; C 2.27 7.31 2.36; C 2.69 8.72 2.58; O 2.43 6.85 1.17; C 3.75 1.74 4.39; C 4.06 2.59 3.18; O 3.88 2.01 2.05; C 4.49 3.92 3.39; C 4.93 4.78 2.39; C 5.42 6.16 2.66; O 4.97 4.40 1.16; C 6.40 -0.75 4.43; C 6.70 0.07 3.19; O 6.53 -0.53 2.07; C 7.15 1.40 3.38; C 7.66 2.20 2.36; C 8.09 3.61 2.58; O 7.82 1.74 1.17"}}, {"copies": 5, "per_nm²": 4.8, "each_further_copy_eV": {"rev-vdW-DF2": 7.76, "r²SCAN+rVV10": 8.69, "optB88-vdW": 7.47, "RPBE": 10.68, "range": "3.21 eV, 37% of their mean size (1.22 eV without RPBE)", "signs": "agree"}, "mean_of_all_copies_eV": {"rev-vdW-DF2": 5.19, "r²SCAN+rVV10": 5.7, "optB88-vdW": 4.9, "RPBE": 7.61}, "in_rev-vdW-DF2": {"copies_by_their_bonds": {"O to 1 Ni": 2, "O to 1 Ni; O to 2 Ni": 1, "C to 1 Ni (×2); O to 1 Ni; O to 1 Si": 1, "O to 1 Ni; O to 1 Si": 1}, "bonds_to_the_slab_Å": {"C–Ni": "2.09 to 2.13", "O–Ni": "1.89 to 2.08", "O–Si": "1.72 to 1.81"}, "to_the_nearest_other_copy_Å": "2.73 to 2.83", "mean_bader_charge_e": -0.68, "work_function_eV": 4.36, "largest_move_of_a_slab_atom_Å": 0.46, "structure_Å": "C 8.94 6.66 6.40; C 8.81 6.96 4.90; O 7.80 6.54 4.31; C 9.91 7.66 4.30; C 10.10 8.00 2.95; C 11.52 8.15 2.49; O 9.16 8.09 2.07; C 2.47 4.40 6.68; C 2.67 4.77 5.21; O 3.83 5.05 4.85; C 1.49 4.72 4.39; C 1.24 4.91 3.02; C -0.20 4.86 2.63; O 2.07 5.10 2.04; C 6.96 9.43 4.24; C 6.20 10.07 3.11; O 6.51 9.73 1.92; C 5.22 11.01 3.48; C 4.57 11.90 2.64; C 3.74 12.97 3.26; O 4.75 11.94 1.35; C 7.10 4.33 2.12; C 6.39 5.38 1.38; O 7.14 6.51 1.15; C 4.99 5.53 1.37; C 4.46 6.87 1.79; C 4.79 7.23 3.17; O 3.74 7.61 1.11; C 1.44 10.97 3.69; C 1.15 11.29 2.26; O 2.13 11.09 1.38; C -0.06 11.73 1.78; C -1.30 11.97 2.39; C -1.50 12.05 3.87; O -2.30 12.19 1.63"}}], "denser_layers": "The search stopped once further copies bound over 3.5 eV more weakly than a lone one on PET-MAD. Beyond 4 in the cell further copies bind over 3.5 eV more weakly than a lone one in rev-vdW-DF2, so those rows are forced packings. A real layer may saturate well before that.", "whether_the_methods_agree_on_further_copies": {"margin_eV": 0.05, "on_each_member's_sign": {"agree": 5, "disagree": 0}, "on_each_pair's_order": {"agree": 9, "disagree": 0, "too_close_to_tell": 1}}, "run_times": ["a search for a fragment's layers with the learned potential PET-MAD (156 atoms): 2,912 s on 16 vCPUs (Intel Xeon).", "anneals by molecular dynamics, and relaxations with a learned potential, and not DFT, 5 runs (86 to 142 atoms): 34 to 136 s each on one shared H100.", "relaxations with a learned potential, and not DFT, 5 runs (86 to 142 atoms): 1 to 4 s each on one shared H100.", "rev-vdW-DF2 relaxation of a slab in our DFT code, 20 runs (72 to 142 atoms): 23 to 454 s each on 16 vCPUs (AMD EPYC, Intel Xeon).", "rev-vdW-DF2 single point on a slab in our DFT code, with a search for lower electronic states, 7 runs (72 to 142 atoms): 22 to 673 s each on 16 vCPUs (AMD EPYC, Intel Xeon).", "r²SCAN+rVV10 single point on a slab in our DFT code, with a search for lower electronic states, 6 runs (72 to 142 atoms): 99 to 580 s each on 16 vCPUs (AMD EPYC, Intel Xeon).", "optB88-vdW single point on a slab in our DFT code, with a search for lower electronic states, 6 runs (72 to 142 atoms): 42 to 106 s each on 16 vCPUs (AMD EPYC, Intel Xeon).", "RPBE single point on a slab in our DFT code, with a search for lower electronic states, 6 runs (72 to 142 atoms): 30 to 107 s each on 16 vCPUs (AMD EPYC, Intel Xeon)."]}